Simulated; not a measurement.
{"formula": "Ba6NiZn", "space_group": "P-31c", "property": "electric field gradients and quadrupole couplings", "method": {"name": "r²SCAN", "program": "dft", "known_error": "In our tests on 74 crystals, none a known magnet or with a U, 83 quadrupole couplings lay typically 10% from the measured ones, but small ones can be far off, and in four salts with nearly degenerate d orbitals Fe's Mössbauer splittings were mostly 1.6 to 3 times too large."}, "notes": ["The gradients are those of the magnetic state, whose order, uneven filling of the orbitals or slight distortion can give a site a gradient or an asymmetry that the structure's symmetry forbids."], "caution": "Some of these results are doubtful; see the notes after them.", "values": {"sites": null}, "structure": {"cell": {"a": 7.971, "c": 15.214}, "sites": [["Ba", "12i", 0.003, 0.3186, 0.6196], ["Ni", "2b", 0, 0, 0], ["Zn", "2c", "1/3", "2/3", 0.25]], "relaxed_in": "r²SCAN", "starting_structure": "a calculated one from the Alexandria database"}, "ground_state": {"method": "r²SCAN", "program": "dft", "energy_above_hull_meV_per_atom": 60, "magnetic_order": "antiferromagnetic"}, "notes_on_the_results": {"notes": ["The gradients are for atoms at rest. Vzz is the tensor's principal value of largest size, in 10²¹ V/m², and η its asymmetry. C_Q is the size of eQVzz/h, for ⁶⁷Zn, which has spin 5/2 and Q = +122 mb (Stone, IAEA, INDC(NDS)-0833, 2021). None is given as a value, since a gradient at Zn didn't settle.", "The gradient at Zn didn't settle, since its Vzz of about +0.92 changes by 0.54 on a coarser mesh of k-points.", "Vzz at other sites: Ba −6.68 to −6.36, Ni −0.25.", "At another element's site that isn't called unsure, a coarser mesh of k-points may change the gradient by up to a quarter, or by 0.04 × 10²¹ V/m² where it is small.", "The remaining notes are on the crystal's structure and ground state.", "Only some starts reach its moments, and DFT often gives such a metal moments that the real one lacks, so this one's may not be real.", "In its magnetic order, a distortion shifts atoms by up to 0.02 Å, which is averaged out in the structure that is given."]}, "run_times": {"this_property": ["r²SCAN single point with electric field gradients (32 atoms, 75 k-points, spin-polarised): 54 min on 32 vCPUs (Intel Xeon).", "r²SCAN single point with electric field gradients (32 atoms, 48 k-points, spin-polarised): 48 min on 16 vCPUs (AMD EPYC).", "Together these used 42 vCPU-hours."]}}